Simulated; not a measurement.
{"formula": "Y6PtO12", "space_group": "R-3", "property": "relaxed structure and formation energy", "method": {"name": "r²SCAN", "program": "our DFT code", "known_error": "On oxides and halides in our tests, it missed measured formation enthalpies by 0.07 eV per atom and volumes by 1% on average. Its competing phases and elements may have used any of our builds. Put on one zero, their energies agreed within 0.13 meV per atom in nine of ten, but about one magnetic run in fifty ended in another state."}, "notes": ["A learned potential took the relaxation's first steps, and DFT finished it. No distortion of lower symmetry was looked for, except any that an order of spins or orbitals brings, so the crystal may be unstable against one.", "The values with spin–orbit coupling rest on a further run, with no atom moved and the spins started along c. All the others leave it out. In our tests on six compounds, our DFT code and VASP differed by 0.01 eV per atom on average in the coupling's effect on the formation energy.", "The hull is built from a list of measured and predicted phases of these elements, in the same method. Most of those were relaxed by a learned potential and then loosely by DFT, which in a few left the potential's cell as it was.", "In our tests the cohesive energies of 22 transition metals missed by 0.4 eV per atom on average, and a compound carries its elements' errors in proportion.", "A label such as O1 counts that element's sites, in the structure's order.", "The formation energy is relative to hcp Y (ferromagnetic in r²SCAN, unlike the real metal; the moments lower that metal by about 40 meV per Y atom), fcc Pt and O₂ molecules.", "Our list of phases has no other structure of this formula, so none was compared.", "Its two gaps alone don't show whether spin–orbit coupling has inverted the bands.", "Without a U, r²SCAN can turn an insulating oxide or halide with moments into a metal.", "The magnetic orders were compared without spin–orbit coupling, which is strong on Pt, and can change which is lowest.", "r²SCAN can give a metal moments that are too large, or that the real one lacks, and can choose the wrong order."], "caution": "Some of these results are doubtful; see the notes after them.", "values": {"formation_energy_eV_per_atom": -3.15, "energy_above_hull_meV_per_atom": 49, "cohesive_energy_eV_per_atom": 6.54, "band_gap_eV": 0.0, "states_at_fermi_level_per_eV_per_atom": 0.21, "unenhanced_sommerfeld_coefficient_mJ_per_K2_per_mol_of_atoms": 0.5, "density_g_per_cm3": 5.95, "volume_Å3_per_atom": 13.51, "magnetic_order": "ferromagnetic", "kind_of_order_is_decided_in_this_method": false, "net_moment_μB_per_formula_unit": 2.0, "formation_energy_with_spin_orbit_eV_per_atom": -3.162, "band_gap_with_spin_orbit_eV": 0.09, "dimensions_of_bonding": 3, "is_polar": false, "nearest_neighbours_Å": {"Pt–O": 1.97, "Y–O": 2.19}, "neighbours": {"Y": "7 O at 2.19 to 2.61 Å", "Pt": "6 O at 1.97 Å [PtO₆ octahedron, angles 85 to 95°]", "O1": "4 Y at 2.19 to 2.29 Å", "O2": "1 Pt at 1.97 Å and 3 Y (1 at 2.37, 1 at 2.41 and 1 at 2.61 Å)"}, "shortest_distances_of_other_pairs_Å": {"Y–Y": 3.55, "Y–Pt": 3.58}, "lowest_mixture_of_other_formulas": [{"formula": "Y2O3", "space_group": "Ia-3", "share_of_atoms": 0.658, "formation_energy_eV_per_atom": -3.871, "structure_is_from": "the Materials Project"}, {"formula": "Y2Pt2O7", "space_group": "Fd-3m", "share_of_atoms": 0.289, "formation_energy_eV_per_atom": -2.247, "structure_is_from": "the Materials Project"}, {"formula": "O2", "space_group": "C2/m", "share_of_atoms": 0.053, "formation_energy_eV_per_atom": -0.028, "structure_is_from": "the Materials Project"}], "energy_above_that_mixture_meV_per_atom": 49}, "structure": {"cell": {"a": 9.763, "c": 9.33}, "sites": [["Y", "18f", 0.0432, 0.2549, 0.6449], ["Pt", "3a", 0, 0, 0], ["O", "18f", 0.033, 0.2241, 0.4012], ["O", "18f", 0.0429, 0.1896, 0.8896]], "relaxed_in": "r²SCAN", "before_relaxation": {"source": "a calculated one from the Alexandria database", "space_group": "R-3", "cell": {"a": 9.861, "c": 9.415}, "sites": [["Y", "18f", 0.0434, 0.2554, 0.6449], ["Pt", "3a", 0, 0, 0], ["O", "18f", 0.0333, 0.2237, 0.4011], ["O", "18f", 0.0426, 0.1913, 0.8895]]}}, "notes_on_the_results": {"notes": ["The states at the Fermi level are averaged over about 0.1 eV. Its bands overlap so little that this average may be what gives it most of them, so they and the Sommerfeld coefficient are only rough.", "Through its 7 O, Y shares edges with 8 Y and 1 Pt, and corners with 2 Y and 1 Pt. Through its 6 O, Pt shares edges with 6 Y, and corners with 6 Y.", "The magnetic order is undecided, since the lowest states are too close to rank with confidence.", "A distortion to a lower symmetry strains the crystal by up to 0.4% and shifts atoms by up to 0.03 Å, which is averaged out in the structure that is given. Before that averaging, Pt has 6 O (2 at 1.94, 2 at 1.98 and 2 at 1.99 Å).", "Any gap is under 0.05 eV, as the valence and conduction bands touch or nearly do.", "By the formula's charges, its Pt has four 5d electrons, and in an octahedron spin–orbit coupling usually leaves such an ion with no moment (J = 0). So the real crystal may well have no moments on Pt, and no order of them. In our tests K₂OsBr₆ and Ba₂YIrO₆ kept their moments even with the coupling, though both are really non-magnetic (Warzanowski et al., doi:10.1103/PhysRevB.108.125120, 2023; and Hammerath et al., arXiv:1707.06027, 2017).", "Spin–orbit coupling takes its largest spin moment from 0.61 to 0.38 μB."]}, "run_times": {"relaxation_and_ground_state": ["The learned potential PET-MAD, first guess at the structure, which DFT may not use (19 atoms): 18 s on 4 vCPUs (AMD EPYC).", "Our DFT code, r²SCAN single point, 2 runs (19 atoms): 13 s (5×5×5 k-mesh, light settings) and 14 s (54 k-points, spin-polarised) on 4 vCPUs (AMD EPYC).", "Our DFT code, r²SCAN single point, 20 runs (spin-polarised): from 8 s (19 atoms, 81 k-points, light settings) to 87 s (38 atoms, 216 k-points) on 16 vCPUs (AMD EPYC), summing to 8.6 min.", "Our DFT code, r²SCAN relaxation, 4 runs (spin-polarised): from 18 s (19 atoms, 160 k-points, 6 steps) to 4.0 min (38 atoms, 100 k-points, 11 steps) on 16 vCPUs (AMD EPYC), summing to 6.8 min.", "Our DFT code, r²SCAN single point with band energies, 5 runs (19 atoms, 392 k-points, spin-polarised): from 41 s (bands at 15 k-points) to 79 s (bands at 506 k-points) on 16 vCPUs (AMD EPYC), summing to 4.9 min.", "Our DFT code, r²SCAN single point with density of states (19 atoms, 100 k-points, 800-point k-mesh for the density of states, spin-polarised): 69 s on 16 vCPUs (AMD EPYC).", "Our DFT code, r²SCAN+SOC single point with density of states (19 atoms, 100 k-points, 800-point k-mesh for the density of states): 15 min on 16 vCPUs (AMD EPYC).", "Our DFT code, r²SCAN+SOC single point with band energies, 2 runs (19 atoms, 100 k-points): 5.0 min (bands at 19 k-points) and 13 min (with a search for the band edges over many further k-points) on 16 vCPUs (AMD EPYC).", "Together these used 15 vCPU-hours."]}}